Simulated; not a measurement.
{"formula": "PdSO4", "space_group": "P4_2/m", "property": "band gap", "method": {"name": "HSE06, without phonons or spin–orbit coupling, but for the values that name the coupling", "program": "dft", "known_error": "We have no test on such crystals, and in our tests on nine compounds of Pd, Pt or Ir without moments, none an oxide, fluoride or chloride, HSE06 missed the measured gap by 0.3 eV on average, either way."}, "notes": ["If this gap lies between the filled and the empty d levels of Pd, excitations within that shell can absorb light far below it."], "structure": {"cell": {"a": 4.302, "c": 8.877}, "sites": [["Pd", "2c", 0, 0.5, 0], ["S", "2e", 0, 0, 0.25], ["O", "8k", 0.1872, 0.217, 0.1569]], "relaxed_in": "r²SCAN", "starting_structure": "a calculated one from the Open Quantum Materials Database"}, "values": {"band_gap_eV": 3.59, "gap_type": "indirect", "valence_top_at": "M", "conduction_bottom_at": "Z", "least_direct_gap_eV": 3.79, "least_direct_gap_at": "Γ", "band_gap_with_spin_orbit_eV": 3.56}, "ground_state": {"method": "r²SCAN", "program": "dft", "energy_above_hull_meV_per_atom": 0, "band_gap_eV": 1.9, "magnetic_order": "none"}, "notes_on_the_results": {"notes": ["The gap with spin–orbit coupling is HSE06's, less the 0.03 eV that the coupling takes from the gap in r²SCAN on this structure."]}, "run_times": {"this_property": ["HSE06 single point (12 atoms, 64 k-points): 12 s on 16 vCPUs (AMD EPYC).", "r²SCAN+SOC single point with band energies (12 atoms, 64 k-points, with a search for the band edges over many further k-points): 9 s on 16 vCPUs (AMD EPYC).", "Together these used 5.6 vCPU-minutes.", "Of these, the runs added for a study of the band edges with spin–orbit coupling (methods run: r²SCAN+SOC) used 2.4 vCPU-minutes.", "A calculation may also rest on runs that weren't added for it."]}}